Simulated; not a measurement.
{"formula": "Si3N4", "crystal": "β-Si3N4", "space_group": "P6_3/m", "property": "how much a point defect lowers the lattice thermal conductivity", "of": {"defect": "B on N's site", "site": "2c (0.3333, 0.6667, 0.25)", "charge": 0, "unpaired_electrons": 0, "guest's_distance_from_that_site_in_r²SCAN_Å": 0.63, "masses_amu": {"B": 10.8, "N": 14.0}, "1e20_per_cm3_as_percent_of_the_atoms": 0.1}, "series": ["Defects on N's site in β-Si3N4, at a charge of 0, as scatterers of heat", "B on N's site in β-Si3N4, at each charge, as a scatterer of heat", "B on N's site in different crystals, at a charge of 0, as a scatterer of heat"], "method": {"programs": "VASP 6.6.1 for the forces, phono3py 4.13 for three-phonon scattering and the Boltzmann equation, FourPhonon 1.3 for four-phonon scattering, and our own scripts for the sum over the three lowest branches, isotope scattering (by Tamura's formula), relaxations, force constants and T-matrix", "steps": ["The defect's spin and starting structure were taken from a separate search of ours in VASP, among several structures. By that search's energies in r²SCAN, set against HSE06's band edges, this is its stable charge for Fermi levels from 1 to 3.58 eV above the valence-band top, in a gap of 5.77 eV.", "It was relaxed in r²SCAN in supercells of 84 and 210 sites, and from r²SCAN's structure in HSE06 and in PBEsol in 84, each at that method's own lattice constants. Its distances and stretching constants are given for the large supercell in r²SCAN, and for the small one in the other two.", "In each of those, force constants were calculated for the guest and its first neighbours, and for any far-moved or spin-bearing atoms and their neighbours, by moves of ±0.02 Å, with symmetry used for equivalent atoms. In r²SCAN's small supercell that was done for the nearest 21 atoms, out to about the second neighbours, and every method takes the outer ones' part from there. HSE06 and PBEsol take the change from the small supercell to the large one from r²SCAN. Further out, to about 9 Å, the change in the force constants comes from the defect's strain and the pure crystal's third-order constants.", "Each phonon's rate of scattering is the T-matrix's, which holds to all orders for one defect in an endless crystal (after Mingo and others, 2010). It's averaged over the defect's orientations, multiplied by the concentration, and added to the phonon's other rates. A rate that is given for a frequency is a weighted mean over the phonons within about 12% of it, each scaled to it as the fourth power (or within about 20% and as the square, for the pure crystal's). So near a sharp resonance it can be far from the rate at that very frequency. Mass and bonds interfere, so their separate parts don't add up to the whole. A resonance here is a frequency at which one scattering channel's phase shift rises through an odd multiple of π/2, where that channel scatters as strongly as it can. It may be sharp or very broad, and is counted only if the shift goes on by at least 0.1π before it falls back. The shifts are found with the crystal's spectrum smoothed over about 0.2% of its highest frequency, so a resonance that needs a sharper feature of that spectrum, such as a flat band's edge, isn't counted. In 200 tests on coarser grids of frequencies and wavevectors, 96% gave the same result within 3%. In the others the lowest resonance moved by up to 60%, or was found on only one grid.", "The pure crystal was relaxed in each method, at 0 K and with no thermal expansion. HSE06's was relaxed in r²SCAN with the hybrid's change in the forces and stress added, as found in a supercell of 84 atoms.", "Its harmonic force constants come from moving each atom by ±0.02 Å, in r²SCAN in a supercell of 210 atoms. HSE06's and PBEsol's are those, plus the method's own difference from r²SCAN in 84 atoms. Each supercell has one k-point, away from Γ, and a cutoff of 420 eV. The dipoles' long-range part has VASP's Born charges in PBEsol, and the electronic permittivity in r²SCAN from our DFT code. It's multiplied by 1.01 in HSE06 and 0.93 in PBEsol, as fitted to their distant force constants.", "Its third- and fourth-order constants were fitted to the forces in small, randomly shaken supercells, in r²SCAN and in PBEsol. HSE06 has no fit of its own. It takes r²SCAN's, with the third order multiplied by 1.01, the ratio of the two methods' cubic forces in one shaken supercell.", "The conductivity is the lattice's alone, with three-phonon, four-phonon and natural isotope scattering, and is a mean over directions unless one is named. Relaxation times were summed over a mesh of 1,701 wavevectors, except in the three lowest branches, which our own script summed over 6,000 distinct ones that crowd towards Γ. There the three- and four-phonon rates are interpolated, with the three-phonon ones near Γ calculated on meshes two and four times as fine. For longer waves than were calculated, both are taken to fall as the square of the frequency. What the full solution of the Boltzmann equation adds to the relaxation times' result was taken from a mesh of 275 wavevectors, and the tunnelling between branches was added."], "known_error": "This method missed our pass mark against measurements at 300 K. For 11 impurities that give few free carriers, r²SCAN's added thermal resistivity is typically off by a factor of 1.6, either way, where the mark was 1.5. The worst three are off by 2.5 to 3, and the conductivity itself typically by 22%. Of 21 pairs of their samples that differ clearly, 15 are in the right order. A twelfth impurity gave no result. The change in the force constants is cut off beyond the nearest atoms, in every method alike. Against r²SCAN's own forces for a frozen sound wave, on ten dopants, that put the bonds' part of the scattering off by about 10% in the middle of the acoustic band, and by a typical factor of 1.5 (2.7 at worst) at the lowest frequencies tested, either way. Against published calculations of 12 defects, r²SCAN's added resistivity is within 40% for nine. For three shallow dopants it's about two to four times smaller than theirs, which we haven't explained."}, "results": {"r²SCAN": {"mean_conductivity_at_300_K_W_per_m_K": {"pure": 208, "1e17 per cm³": 208, "1e18 per cm³": 206, "1e19 per cm³": 193, "1e20 per cm³": 136, "1e21 per cm³": 67.5}, "defects_per_cm3_that_lower_it_by": {"a tenth": 1.4e+19, "half": 2.6e+20}, "with_1e20_defects_per_cm3": {"fall_at_300_K_percent": 35, "added_thermal_resistivity_at_300_K_m_K_per_kW": 2.6, "conductivity_at_300_K_with_part_of_the_scattering_W_per_m_K": {"the change of mass alone": 205, "the change of the bonds alone": 134}, "other_conductivities_W_per_m_K": {"across c, at 300 K": {"pure": 143, "with_defects": 101}, "along c, at 300 K": {"pure": 337, "with_defects": 205}, "at 200 K": {"pure": 395, "with_defects": 217}, "at 400 K": {"pure": 137, "with_defects": 99.3}, "at 600 K": {"pure": 80.8, "with_defects": 65.2}, "with boundaries that limit free paths to 20 nm, at 300 K": {"pure": 25.1, "with_defects": 19.8}, "with boundaries that limit free paths to 100 nm, at 300 K": {"pure": 66.8, "with_defects": 43.0}, "with boundaries that limit free paths to 1000 nm, at 300 K": {"pure": 143, "with_defects": 84.9}}, "below_which_half_of_the_heat_is_carried_by_relaxation_times_at_300_K": {"frequency_THz": {"pure": 5.0}, "free_path_nm": {"pure": 260}}, "mean_scattering_rates_of_phonons_at_300_K_per_ns": {"2 THz": {"by_the_defects": 0.35, "by_their_mass_alone": 0.0016, "by_their_bonds_alone": 0.36, "in_the_pure_crystal": 5.8}, "3 THz": {"by_the_defects": 4.8, "by_their_mass_alone": 0.011, "by_their_bonds_alone": 5.0, "in_the_pure_crystal": 13}, "4 THz": {"by_the_defects": 4.8, "by_their_mass_alone": 0.022, "by_their_bonds_alone": 5.2, "in_the_pure_crystal": 17}, "6 THz": {"by_the_defects": 99, "by_their_mass_alone": 0.16, "by_their_bonds_alone": 110, "in_the_pure_crystal": 37}, "8 THz": {"by_the_defects": 100, "by_their_mass_alone": 0.83, "by_their_bonds_alone": 100, "in_the_pure_crystal": 52}, "12 THz": {"by_the_defects": 95, "by_their_mass_alone": 5.5, "by_their_bonds_alone": 91, "in_the_pure_crystal": 86}}}, "lowest_resonance": {"frequency_THz": 5.5}, "the_guest's_neighbours": [{"to": "1 N", "distance_Å": 1.83, "stretching_constant_eV_per_Å2": -0.4}, {"to": "3 Si", "distance_Å": 1.93, "stretching_constant_eV_per_Å2": 14.1}], "N's_neighbours_in_the_pure_crystal": [{"to": "3 Si", "distance_Å": 1.73, "stretching_constant_eV_per_Å2": 16.2}], "principal_stiffnesses_against_moving_that_atom_alone_eV_per_Å2": {"B": [9.8, 30.0, 30.0], "N in the pure crystal": [10.6, 39.2, 39.2]}}, "HSE06": {"mean_conductivity_at_300_K_W_per_m_K": {"pure": 207, "1e17 per cm³": 207, "1e18 per cm³": 206, "1e19 per cm³": 192, "1e20 per cm³": 136, "1e21 per cm³": 67.3}, "defects_per_cm3_that_lower_it_by": {"a tenth": 1.5e+19, "half": 2.7e+20}, "with_1e20_defects_per_cm3": {"fall_at_300_K_percent": 34, "added_thermal_resistivity_at_300_K_m_K_per_kW": 2.5, "conductivity_at_300_K_with_part_of_the_scattering_W_per_m_K": {"the change of mass alone": 204, "the change of the bonds alone": 135}, "other_conductivities_W_per_m_K": {"across c, at 300 K": {"pure": 143, "with_defects": 101}, "along c, at 300 K": {"pure": 336, "with_defects": 206}, "at 200 K": {"pure": 391, "with_defects": 217}, "at 400 K": {"pure": 137, "with_defects": 99.9}, "at 600 K": {"pure": 81.0, "with_defects": 65.7}, "with boundaries that limit free paths to 20 nm, at 300 K": {"pure": 25.3, "with_defects": 20.0}, "with boundaries that limit free paths to 100 nm, at 300 K": {"pure": 67.2, "with_defects": 43.6}, "with boundaries that limit free paths to 1000 nm, at 300 K": {"pure": 143, "with_defects": 85.9}}, "below_which_half_of_the_heat_is_carried_by_relaxation_times_at_300_K": {"frequency_THz": {"pure": 5.0}, "free_path_nm": {"pure": 260}}, "mean_scattering_rates_of_phonons_at_300_K_per_ns": {"2 THz": {"by_the_defects": 0.36, "by_their_mass_alone": 0.0016, "by_their_bonds_alone": 0.36, "in_the_pure_crystal": 6.0}, "3 THz": {"by_the_defects": 4.8, "by_their_mass_alone": 0.011, "by_their_bonds_alone": 5.1, "in_the_pure_crystal": 13}, "4 THz": {"by_the_defects": 4.8, "by_their_mass_alone": 0.022, "by_their_bonds_alone": 5.2, "in_the_pure_crystal": 17}, "6 THz": {"by_the_defects": 89, "by_their_mass_alone": 0.16, "by_their_bonds_alone": 94, "in_the_pure_crystal": 37}, "8 THz": {"by_the_defects": 97, "by_their_mass_alone": 0.86, "by_their_bonds_alone": 100, "in_the_pure_crystal": 53}, "12 THz": {"by_the_defects": 100, "by_their_mass_alone": 5.6, "by_their_bonds_alone": 98, "in_the_pure_crystal": 86}}}, "lowest_resonance": "none up to 14 THz, below which over 90% of the pure crystal's heat is carried", "the_guest's_neighbours": [{"to": "1 N"}, {"to": "3 Si", "distance_Å": 1.93, "stretching_constant_eV_per_Å2": 13.8}], "N's_neighbours_in_the_pure_crystal": [{"to": "3 Si", "distance_Å": 1.73, "stretching_constant_eV_per_Å2": 16.6}], "principal_stiffnesses_against_moving_that_atom_alone_eV_per_Å2": {"B": [12.1, 29.9, 29.9], "N in the pure crystal": [10.7, 40.0, 40.0]}}, "PBEsol": {"mean_conductivity_at_300_K_W_per_m_K": {"pure": 165, "1e17 per cm³": 165, "1e18 per cm³": 163, "1e19 per cm³": 153, "1e20 per cm³": 109, "1e21 per cm³": 53.1}, "defects_per_cm3_that_lower_it_by": {"a tenth": 1.6e+19, "half": 2.7e+20}, "with_1e20_defects_per_cm3": {"fall_at_300_K_percent": 34, "added_thermal_resistivity_at_300_K_m_K_per_kW": 3.1, "conductivity_at_300_K_with_part_of_the_scattering_W_per_m_K": {"the change of mass alone": 162, "the change of the bonds alone": 108}, "other_conductivities_W_per_m_K": {"across c, at 300 K": {"pure": 113, "with_defects": 80.8}, "along c, at 300 K": {"pure": 267, "with_defects": 166}, "at 200 K": {"pure": 306, "with_defects": 170}, "at 400 K": {"pure": 110, "with_defects": 80.8}, "at 600 K": {"pure": 65.5, "with_defects": 53.4}, "with boundaries that limit free paths to 20 nm, at 300 K": {"pure": 23.3, "with_defects": 18.3}, "with boundaries that limit free paths to 100 nm, at 300 K": {"pure": 59.0, "with_defects": 38.7}, "with boundaries that limit free paths to 1000 nm, at 300 K": {"pure": 118, "with_defects": 72.7}}, "below_which_half_of_the_heat_is_carried_by_relaxation_times_at_300_K": {"frequency_THz": {"pure": 4.9}, "free_path_nm": {"pure": 210}}, "mean_scattering_rates_of_phonons_at_300_K_per_ns": {"2 THz": {"by_the_defects": 0.58, "by_their_mass_alone": 0.002, "by_their_bonds_alone": 0.6, "in_the_pure_crystal": 7.8}, "3 THz": {"by_the_defects": 5.4, "by_their_mass_alone": 0.012, "by_their_bonds_alone": 5.7, "in_the_pure_crystal": 17}, "4 THz": {"by_the_defects": 6.1, "by_their_mass_alone": 0.025, "by_their_bonds_alone": 6.6, "in_the_pure_crystal": 21}, "6 THz": {"by_the_defects": 72, "by_their_mass_alone": 0.18, "by_their_bonds_alone": 76, "in_the_pure_crystal": 45}, "8 THz": {"by_the_defects": 100, "by_their_mass_alone": 0.94, "by_their_bonds_alone": 100, "in_the_pure_crystal": 66}, "12 THz": {"by_the_defects": 110, "by_their_mass_alone": 8.3, "by_their_bonds_alone": 100, "in_the_pure_crystal": 110}}}, "lowest_resonance": {"frequency_THz": 5.2}, "the_guest's_neighbours": [{"to": "1 N", "distance_Å": 1.73, "stretching_constant_eV_per_Å2": 3.0}, {"to": "3 Si", "distance_Å": 1.94, "stretching_constant_eV_per_Å2": 13.0}], "N's_neighbours_in_the_pure_crystal": [{"to": "3 Si", "distance_Å": 1.73, "stretching_constant_eV_per_Å2": 16.2}], "principal_stiffnesses_against_moving_that_atom_alone_eV_per_Å2": {"B": [13.1, 27.8, 27.8], "N in the pure crystal": [9.2, 37.8, 37.8]}}}, "structure": {"host": {"cell_in_Å": {"r²SCAN": {"a": 7.605, "c": 2.906}, "HSE06": {"a": 7.598, "c": 2.902}, "PBEsol": {"a": 7.626, "c": 2.911}}, "sites_in_r²SCAN": [["Si", "6h", 0.1754, 0.406, 0.25], ["N", "2c", 0.3333, 0.6667, 0.25], ["N", "6h", 0.3303, 0.299, 0.25]], "starting_structure": "a measured one from the Crystallography Open Database"}, "the_guest's_place_in_r²SCAN_as_fractions_of_the_cell": [0.333, 0.667, 0.034], "nearby_atoms_in_r²SCAN_in_Å_from_the_guest_with_x_along_a_and_y_in_the_plane_of_a_and_b": [["B", 0.0, 0.0, 0.0], ["N", 0.0, 0.0, -1.83], ["Si", -0.19, -1.83, 0.57], ["Si", -1.49, 1.08, 0.57], ["Si", 1.68, 0.75, 0.57], ["N", 2.61, 0.33, -0.85], ["N", -1.02, -2.42, -0.85], ["N", -1.59, 2.09, -0.85], ["Si", -0.21, -1.79, -2.21], ["Si", -1.44, 1.08, -2.21], ["Si", 1.65, 0.71, -2.21], ["N", 1.4, -2.54, 0.64], ["N", -2.9, 0.06, 0.64], ["N", 1.5, 2.48, 0.64], ["N", 2.45, 0.25, 2.06], ["N", -1.01, -2.25, 2.06], ["N", -1.44, 2.0, 2.06]]}, "notes": {"on all the methods": ["These values are for this defect alone, spread at random, with no clusters or precipitates. The higher concentrations may be far more than the crystal can dissolve.", "In r²SCAN the guest has moved 0.6 Å off the site of the N that it replaces, so it isn't a plain substitution.", "Spin–orbit coupling is left out.", "In r²SCAN, the added resistivity at 1e20 per cm³ changes by 0.86% without the finest mesh of wavevectors, by relaxation times, and by 4.1% if the second neighbours' own force constants come from the strain alone.", "Our conductivity of pure β-Si3N4 is about twice the measured one in r²SCAN and HSE06, and 1.5 times in PBEsol. Li and others (1999) found 69 W/(m K) across c and 180 along it, in single grains of a ceramic, and Tatsumi, Togo and Tanaka (arXiv:1612.08480), who quote that, calculated nearly the same. We haven't explained the gap, though fresh force constants in PBEsol gave our own value again within 5%. So our conductivities, and the shares by which defects lower them, may be much too high.", "The pure crystal's own force constants and scattering rates were calculated once beforehand, in 600 core-hours, which the runs below leave out."]}, "run_times": ["r²SCAN relaxation in VASP (84 atoms): 520 s on 16 vCPUs (AMD EPYC).", "r²SCAN force constants in VASP, 2 runs (84 atoms): 524 to 1,663 s each on 16 vCPUs (Intel Xeon).", "the change in the force constants, and the supercell's stability, 4 runs: 2 to 3 s each on 4 vCPUs (AMD EPYC, Intel Xeon).", "r²SCAN relaxation in VASP (210 atoms): 779 s on 32 vCPUs (Intel Xeon).", "r²SCAN force constants in VASP, 4 runs (210 atoms): 1,212 to 1,946 s each on 32 vCPUs (AMD EPYC).", "the T-matrix, and the Boltzmann equation in phono3py, 3 runs: 169 to 211 s each on 16 vCPUs (AMD EPYC, Intel Xeon).", "the scattering's phase shifts, for any resonances, 3 runs: 62 to 77 s each on 16 vCPUs (AMD EPYC, Intel Xeon).", "HSE06 relaxation in VASP (84 atoms): 851 s on 16 vCPUs (AMD EPYC).", "HSE06 force constants in VASP, 2 runs (84 atoms): 1,697 to 2,270 s each on 16 vCPUs (AMD EPYC).", "PBEsol relaxation in VASP (84 atoms): 173 s on 16 vCPUs (Intel Xeon).", "PBEsol force constants in VASP (84 atoms): 809 s on 16 vCPUs (AMD EPYC)."]}